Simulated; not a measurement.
{"formula": "Y3InO", "space_group": "Ama2", "property": "surface energy and work function", "of": {"face": "(0 0 1)", "terminations": ["Y, with Y at 0.79 Å and O at 1.19 Å beneath it as cut", "Y, with In at 0.10 Å beneath it as cut"]}, "method": {"name": "r²SCAN+rVV10 on a slab", "program": "dft", "known_error": "In our r²SCAN tests, work functions were 0.2 eV too low on average and up to 0.7 (37 faces of 16 crystals), and five elements' mean surface energies within 21% of measurement; compounds' are untested."}, "notes": ["The surface stress is rough: in our test on one face of a metal, it went from 0.8 to 1.9 N/m with the mesh and the thickness.", "The cut breaks 16.9 Y–Y (3.50 to 3.73 Å) and 13.5 Y–In (3.38 to 3.74 Å) bonds per nm², for the two new faces together.", "The slab's two sides differ, so its energy and stress are their means, and any pair of numbers is in the order of the terminations.", "The slab is bare and stoichiometric. A learned potential (PET-OMat) chose its cut and starting positions, from which r²SCAN+rVV10 relaxed it, with its middle held. A reconstruction may have been missed, and no other thickness was tried."], "structure": {"cell": {"a": 5.349, "b": 11.062, "c": 8.576}, "sites": [["Y", "4b", 0.25, 0.1056, 0], ["Y", "4b", 0.25, 0.1094, 0.4083], ["Y", "4b", 0.25, 0.3924, 0.1969], ["In", "4b", 0.25, 0.3185, 0.6857], ["O", "4a", 0, 0, 0.5474]], "relaxed_in": "r²SCAN+rVV10", "starting_structure": "a calculated one from the Alexandria database", "slab": {"atoms": 30, "thickness_A": 12.9, "surface_cell": {"a": 5.35, "b": 11.06, "gamma": 90.0}}}, "values": {"mean_surface_energy_J_per_m2": 1.21, "work_function_eV": [3.48, 3.65], "mean_tensile_surface_stress_averaged_over_directions_N_per_m": 0.8, "outer_atoms_move_out_from_slab_middle_A": [{"Y": -0.05}, {"Y": -0.09}]}, "ground_state": {"method": "r²SCAN+rVV10", "program": "dft", "energy_above_hull_meV_per_atom": 39, "magnetic_order": "none"}, "notes_on_the_results": {"notes": ["The remaining notes are on the crystal's structure and ground state.", "The crystal lies 39 meV per atom above another structure of this formula, one built by analogy with a form of Pr₃InO, in space group Pm-3m."]}, "run_times": {"this_property": ["The learned potential PET-OMat, first guess at the structure, which DFT may not use (10 atoms): 8 s on 4 vCPUs (AMD EPYC).", "The learned potential PET-OMat, screening and relaxations of candidate slabs, 3 runs (at most 112 atoms): from 39 s (1 face) to 3.6 min (12 faces) on 16 vCPUs, summing to 5.1 min.", "r²SCAN+rVV10 relaxation in a fixed cell, 4 runs (cell with vacuum): from 58 s (20 atoms, 42 k-points, 5 steps) to 2.8 min (40 atoms, 21 k-points, 6 steps) on 16 vCPUs (Intel Xeon), summing to 6.6 min.", "r²SCAN+rVV10 single point, 8 runs: from 19 s (10 atoms, 880 k-points) to 63 s (30 atoms, 77 k-points, cell with vacuum) on 16 vCPUs, summing to 5.4 min.", "Together these used 4.6 vCPU-hours.", "These runs were for 4 cuts of its faces together."]}}